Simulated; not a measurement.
{"formula": "KIF6", "space_group": "R-3", "property": "refractive index and optical absorption", "method": {"name": "r²SCAN with spin–orbit coupling, by independent particles, with the shift that would give HSE06's gap without the coupling, and without excitons, local fields or phonons", "program": "dft", "known_error": "In our tests it missed 15 measured gaps of compounds of Tl, Pb or Bi by 0.4 eV on average, mostly too low, and eight refractive indices were 4% too high."}, "notes": ["Each transition is smeared by 0.1 eV, which limits how well an onset is placed.", "The onsets rest on HSE06's gap, which is too narrow in such halides, and leave out excitons, which lower a real edge and so take back part of that error. In our tests on five, that gap lay from 1.5 eV under the measured edge of absorption to 0.3 above it.", "The remaining notes are on the crystal's structure and ground state.", "The gap of a halide in r²SCAN is typically 25 to 35% too narrow, by our tests.", "With spin–orbit coupling a gap in r²SCAN is usually too narrow, so it needn't be nearer the real one than the gap without."], "structure": {"cell": {"a": 7.551, "c": 7.584}, "sites": [["K", "3a", 0, 0, 0], ["I", "3b", 0, 0, 0.5], ["F", "18f", 0.0602, 0.2336, 0.6602]], "relaxed_in": "r²SCAN", "starting_structure": "a calculated one from the Open Quantum Materials Database"}, "values": {"refractive_index_at_long_wavelengths": 1.68, "electronic_permittivity": 2.83, "refractive_index_at_589_nm": 1.72, "refractive_index_at_589_nm_by_polarisation": {"across c": 1.72, "along c": 1.74}, "birefringence_at_long_wavelengths": 0.025, "birefringence_at_589_nm": 0.019, "abbe_number": 23, "onset_of_direct_absorption_at_1_per_μm_eV": 4.76, "onset_above_band_gap_eV": 0.02, "onset_of_direct_absorption_at_10_per_μm_eV": 4.76, "direct_absorption_at_589_nm_per_μm": 0, "efficiency_of_an_ideal_solar_cell_0.5_μm_thick_by_direct_absorption_percent": 0.0}, "ground_state": {"method": "r²SCAN", "program": "dft", "energy_above_hull_meV_per_atom": 29, "magnetic_order": "none"}, "notes_on_the_results": {"notes": ["Every transition is moved up by 0.89 eV, which without the coupling would make the least direct gap 5.19 eV, as in HSE06. The coupling narrows r²SCAN's least direct gap by 0.43 eV, to 3.87 eV, which the shift makes 4.76 eV. It narrows r²SCAN's band gap by 0.36 eV, and the same change turns the 5.10 eV in HSE06 into 4.74 eV.", "Up to 12 eV, the mean ε₂, smoothed by 0.1 eV, has 7 peaks, of which the lowest in energy and the most prominent are 4.5 at 4.9 eV, 3.8 at 5.8 eV, 3.8 at 6.3 eV and 4.8 at 8.8 eV.", "Without the coupling, by the same functional and shift, absorption would reach 1 per μm at 5.19 eV, which is 0.09 eV above its band gap of 5.10 eV; the index at 589 nm would be 1.72; the Abbe number would be 24.6; a film's efficiency would be 0.0%.", "The remaining notes are on the crystal's structure and ground state.", "Another structure of this formula, one built by analogy with a form of KAuF₆, in space group P1, lies 25 meV per atom below the crystal."]}, "run_times": {"this_property": ["r²SCAN single point (8 atoms, 81 k-points): 4 s on 4 vCPUs (Intel Xeon).", "HSE06 single point with band energies (8 atoms, 54 k-points, bands at 4 k-points): 11 s on 16 vCPUs (Intel Xeon).", "r²SCAN+SOC single point with band energies (8 atoms, 81 k-points, with a search for the band edges over many further k-points): 9 s on 16 vCPUs (Intel Xeon).", "r²SCAN+SOC single point with independent-particle optics (8 atoms, 128 k-points, 8,192-point k-mesh for the optics, 122 bands): 7.5 min on 16 vCPUs (Intel Xeon).", "r²SCAN single point with independent-particle optics (8 atoms, 128 k-points, 8,192-point k-mesh for the optics, 61 bands): 47 s on 16 vCPUs (Intel Xeon).", "r²SCAN single point with independent-particle optics (8 atoms, 162 k-points, 61 bands, k·p interpolation between the k-points): 27 s on 4 vCPUs (Intel Xeon).", "Together these used 2.3 vCPU-hours."]}}